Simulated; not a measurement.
{"formula": "LiCuHg2Br6", "space_group": "P1", "property": "relaxed structure and formation energy", "method": {"name": "r²SCAN+rVV10", "program": "dft"}, "notes": ["The values with spin–orbit coupling rest on a further run, with no atom moved. All the others leave it out.", "The hull is built from a list of measured and predicted phases of these elements, in the same method. Most of those were relaxed by a learned potential and then loosely by DFT, which in a few left the potential's cell as it was.", "In our tests the cohesive energies of 22 transition metals missed by 0.4 eV per atom on average, and a compound carries its elements' errors in proportion.", "A label such as Hg1 counts that element's sites, in the structure's order.", "The formation energy is relative to bcc Li, fcc Cu, solid Hg and solid Br₂.", "Our list of phases has no other structure of this formula, so none was compared.", "r²SCAN binds monovalent Cu in halides too weakly against divalent Cu and the metal, by 0.3 to 0.5 eV for each Cu atom in our tests against measurement. So it makes the real CuCl, CuBr and CuI unstable, and halides with less Cu too stable.", "r²SCAN+rVV10 puts Cu's and Ag's filled d levels too high, so such a compound's gap is typically 1 to 2 eV too narrow, and can close."], "caution": "Some of these results are doubtful; see the notes after them.", "values": {"formation_energy_eV_per_atom": -0.726, "energy_above_hull_meV_per_atom": 20, "cohesive_energy_eV_per_atom": 2.34, "band_gap_eV": 1.24, "gap_is_direct": false, "least_direct_gap_eV": 1.27, "density_g_per_cm3": 6.01, "volume_Å3_per_atom": 26.29, "magnetic_order": "none", "formation_energy_with_spin_orbit_eV_per_atom": -0.721, "band_gap_with_spin_orbit_eV": 1.23, "least_direct_gap_with_spin_orbit_eV": 1.27, "dimensions_of_bonding": 3, "is_polar": true, "nearest_neighbours_Å": {"Cu–Br": 2.41, "Hg–Br": 2.64, "Li–Br": 2.67}, "neighbours": {"Li": "6 Br at 2.67 to 2.84 Å [LiBr₆ octahedron, angles 86 to 93°]", "Cu": "4 Br (3 at 2.41 and 1 at 2.55 Å) and 1 Hg at 2.65 Å [CuBr₄, with angles of 98 to 118°]", "Hg1": "6 Br at 2.77 to 3.03 Å [HgBr₆ octahedron, angles 84 to 98°]", "Hg2": "6 Br (3 at 2.64 to 2.70 and 3 at 3.22 to 3.30 Å) and 1 Cu at 2.65 Å [1 more Br at 3.95 Å]", "Br1, Br2, Br3 and Br4": "1 Cu at 2.41 to 2.55 Å, 1 Li at 2.70 to 2.84 Å and 2 Hg (1 at 2.70 to 2.79 and 1 at 3.03 to 3.30 Å)", "Br5 and Br6": "2 Hg at 2.64 to 2.83 Å and 1 Li at 2.67 to 2.71 Å"}, "shortest_distances_of_other_pairs_Å": {"Li–Hg": 3.97}, "lowest_mixture_of_other_formulas": [{"formula": "HgBr2", "space_group": "Cmc2_1", "share_of_atoms": 0.5, "formation_energy_eV_per_atom": -0.542, "structure_is_from": "the Materials Project"}, {"formula": "Cu3Br4", "space_group": "P-43m", "share_of_atoms": 0.233, "formation_energy_eV_per_atom": -0.405, "structure_is_from": "OQMD"}, {"formula": "LiBr", "space_group": "Fm-3m", "share_of_atoms": 0.2, "formation_energy_eV_per_atom": -1.736, "structure_is_from": "the Materials Project"}, {"formula": "HgBr", "space_group": "I4/mmm", "share_of_atoms": 0.067, "formation_energy_eV_per_atom": -0.492, "structure_is_from": "the Materials Project"}], "energy_above_that_mixture_meV_per_atom": 20}, "structure": {"cell": {"a": 6.648, "b": 6.981, "c": 6.943, "alpha": 60.73, "beta": 69.3, "gamma": 79.36}, "sites": [["Li", "1a", 0, 0, 0], ["Cu", "1a", 0.3285, 0.3445, 0.2201], ["Hg", "1a", 0.0365, 0.6832, 0.6425], ["Hg", "1a", 0.902, 0.3399, 0.3721], ["Br", "1a", 0.2585, 0.686, 0.9116], ["Br", "1a", 0.2599, 0.0186, 0.2187], ["Br", "1a", 0.2673, 0.3297, 0.5901], ["Br", "1a", 0.7388, 0.3351, 0.069], ["Br", "1a", 0.7529, 0.7015, 0.4118], ["Br", "1a", 0.7566, 0.9858, 0.7721]], "relaxed_in": "r²SCAN+rVV10", "before_relaxation": {"source": "a calculated one from the Alexandria database", "space_group": "P1", "cell": {"a": 7.045, "b": 7.117, "c": 7.153, "alpha": 62.84, "beta": 70.36, "gamma": 78.72}, "sites": [["Li", "1a", 0, 0, 0], ["Cu", "1a", 0.3626, 0.3639, 0.1569], ["Hg", "1a", 0.1404, 0.7262, 0.5596], ["Hg", "1a", 0.7741, 0.3547, 0.4013], ["Br", "1a", 0.2687, 0.6962, 0.8888], ["Br", "1a", 0.275, 0.0507, 0.1589], ["Br", "1a", 0.3049, 0.3554, 0.5167], ["Br", "1a", 0.7557, 0.3455, 0.0427], ["Br", "1a", 0.8003, 0.7201, 0.3946], ["Br", "1a", 0.8092, 0.9979, 0.7362]]}}, "notes_on_the_results": {"notes": ["DFT reaches this structure both by itself and after a learned potential has taken the relaxation's first steps. No distortion of lower symmetry was looked for, except any that an order of spins or orbitals brings, so the crystal may be unstable against one.", "The crystal's relaxation moved far from the starting structure.", "Through its 6 Br, Li shares edges with 6 Hg, and corners with 4 Cu. Through its 4 Br, Cu shares a face with 1 Hg, and corners with 4 Li and 5 Hg. Through its 6 Br, Hg1 shares edges with 3 Li and 3 Hg, and corners with 4 Cu. Through its 6 Br, Hg2 shares a face with 1 Cu, edges with 3 Li and 3 Hg, and a corner with 1 Cu.", "No moments survive from a start with parallel spins.", "The band gap is indirect, from the zone-boundary point k = (0.5, 0, 0) to Γ. The least direct gap lies at Γ. Here k is in the reciprocal axes of the conventional cell."], "on_the_method": {"known_error": "On compounds with a large volume per atom in our tests, it missed measured formation enthalpies by 0.06 eV per atom and volumes by 1.7% on average. Its competing phases and elements may have used any of our builds. Put on one zero, their energies agreed within 0.13 meV per atom in nine of ten, but about one magnetic run in fifty ended in another state."}}, "run_times": {"relaxation_and_ground_state": ["The learned potential PET-MAD, first guess at the structure, which DFT may not use (10 atoms): 18 s on 4 vCPUs (AMD EPYC).", "r²SCAN+rVV10 single point, 3 runs (10 atoms): from 11 s (48 k-points, spin-polarised) to 19 s (180 k-points) on 16 vCPUs (Intel Xeon), summing to 44 s.", "r²SCAN+rVV10 single point (10 atoms, 3×3×3 k-mesh): 5 s on 4 vCPUs (AMD EPYC).", "r²SCAN+rVV10 relaxation, 3 runs (10 atoms): from 10 s (48 k-points, 2 steps) to 17 s (48 k-points, 7 steps) on 16 vCPUs (Intel Xeon), summing to 40 s.", "r²SCAN+rVV10 single point with band energies (10 atoms, 48 k-points, bands at 143 k-points): 11 s on 16 vCPUs (Intel Xeon).", "r²SCAN+rVV10 single point with band energies (10 atoms, 48 k-points, bands at 14 k-points): 10 s on 4 vCPUs (AMD EPYC).", "r²SCAN+rVV10+SOC single point with band energies (10 atoms, 3×3×3 k-mesh, bands at 13 k-points): 23 s on 16 vCPUs (Intel Xeon).", "Together these used 34 vCPU-minutes."]}}